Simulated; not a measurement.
{"formula": "MnSiO3", "space_group": "P-1", "property": "orbital make-up of the electronic states", "method": {"name": "r²SCAN+U (U = 1.7 eV on Mn), with Löwdin's projections of the states", "program": "our DFT code", "known_error": "In our tests on eleven compounds of Cr to Ni, VASP's U, which acts on other orbitals than our DFT code's, gave the d states 1 to 9 points more of the valence edge, in one made the lowest empty state another band's, and moved the d states' centre up by up to 0.4 eV and the anion's p down by up to 0.6 in the five where those were compared, while another choice of orbitals often changes a share by 10 to 60% of itself."}, "notes": ["Our DFT code projects the states on free atoms' orbitals, made orthogonal by Löwdin's method, and our own script averages over energy, so counts and shares are approximate.", "A shell's centre is the mean energy of the middle 80% of its filled states, over all its element's atoms, and its marks are the means around their 10% and 90% points. Its count includes its share of the bonds, so a formally empty shell has one too.", "What a shell has below the lowest energy that is counted, as in the 2s bands of N, O and F, is left out, so its count can be short.", "Energies are from the valence-band top, and states are counted down to −12 eV. A shell may have gaps between its marks, so its centre is a mean and needn't be a level. Weight in a distant band can pull a mark far out, and the centre too.", "The U lowers the filled states of the shell that it acts on and raises the empty ones, so these figures depend on its size.", "The shares of the highest filled and the lowest empty state are means over any states that are degenerate with them. Those within 0.3 eV can differ, since a flatter band nearby can outweigh that state.", "The remaining notes are on the crystal's structure and ground state.", "In our tests on oxides of divalent Mn or Ni, the gap in r²SCAN with a U was mostly too narrow, by up to 1.8 eV.", "r²SCAN+U can choose the wrong magnetic order, or give one to a crystal that really has none."], "caution": "Some of these results are doubtful; see the notes after them.", "values": {"filled_shells": {"Mn 3d": {"electrons_per_atom": 5.2, "centre_eV": -2.39, "lower_mark_eV": -5.0, "upper_mark_eV": -0.4}, "Si 3p": {"electrons_per_atom": 0.9, "centre_eV": -5.97, "lower_mark_eV": -8.3, "upper_mark_eV": -3.1}, "O 2p": {"electrons_per_atom": 5.2, "centre_eV": -4.3, "lower_mark_eV": -7.4, "upper_mark_eV": -1.9}}, "shares_within_0.3_eV_of_the_valence_band_top_percent": {"Mn 3d": 54, "O 2p": 41, "Si 3p": 1, "the rest": 4}, "shares_within_0.3_eV_of_the_conduction_band_bottom_percent": {"Mn 3d": 5, "O 2p": 3, "Si 3p": 1, "the rest": 91}, "shares_of_the_highest_filled_state_percent": {"Mn 3d": 53, "O 2p": 42, "Si 3p": 1, "the rest": 3}, "shares_of_the_lowest_empty_state_percent": {"Mn 3d": 3, "O 2p": 1, "Si 3p": 1, "the rest": 95}}, "structure": {"cell": {"a": 6.73, "b": 7.613, "c": 16.004, "alpha": 91.96, "beta": 96.12, "gamma": 94.8}, "sites": [["Mn", "2i", 0.0429, 0.0678, 0.1047], ["Mn", "2i", 0.0675, 0.5341, 0.606], ["Mn", "2i", 0.1595, 0.6146, 0.8059], ["Mn", "2i", 0.1725, 0.145, 0.3129], ["Mn", "2i", 0.1958, 0.6888, 0.0174], ["Mn", "2i", 0.2631, 0.2395, 0.5081], ["Mn", "2i", 0.3759, 0.8518, 0.2066], ["Si", "2i", 0.1205, 0.2065, 0.7517], ["Si", "2i", 0.2201, 0.8368, 0.4704], ["Si", "2i", 0.2412, 0.2878, 0.9342], ["Si", "2i", 0.3193, 0.9186, 0.663], ["Si", "2i", 0.3234, 0.4541, 0.1899], ["Si", "2i", 0.4227, 0.5413, 0.3807], ["Si", "2i", 0.4924, 0.8201, 0.9119], ["O", "2i", 0.0332, 0.6939, 0.4807], ["O", "2i", 0.0591, 0.1687, 0.9705], ["O", "2i", 0.0692, 0.3985, 0.7234], ["O", "2i", 0.0697, 0.922, 0.2253], ["O", "2i", 0.1379, 0.3059, 0.1933], ["O", "2i", 0.155, 0.7685, 0.6899], ["O", "2i", 0.1681, 0.0188, 0.4286], ["O", "2i", 0.1773, 0.4854, 0.9287], ["O", "2i", 0.2355, 0.1141, 0.6788], ["O", "2i", 0.2497, 0.3871, 0.3947], ["O", "2i", 0.2556, 0.8453, 0.9072], ["O", "2i", 0.2769, 0.6197, 0.1342], ["O", "2i", 0.2837, 0.2207, 0.8386], ["O", "2i", 0.3414, 0.8988, 0.5626], ["O", "2i", 0.3515, 0.0165, 0.1019], ["O", "2i", 0.3547, 0.48, 0.5773], ["O", "2i", 0.3794, 0.738, 0.4178], ["O", "2i", 0.4182, 0.5567, 0.2786], ["O", "2i", 0.448, 0.2651, 0.9958], ["O", "2i", 0.4612, 0.0717, 0.2862], ["O", "2i", 0.4946, 0.6535, 0.8422]], "relaxed_in": "r²SCAN+U (U = 1.7 eV on Mn)", "starting_structure": "a measured one from the Crystallography Open Database"}, "ground_state": {"method": "r²SCAN+U", "program": "our DFT code", "energy_above_hull_meV_per_atom": 0, "magnetic_order": "ferrimagnetic", "kind_of_order_is_decided_in_this_method": false}, "notes_on_the_results": {"notes": ["The rest of the states lies in shells that aren't named, such as most elements' outer s, or in no orbital, as between the atoms. At the conduction-band bottom it is so large that the named shells are a poor description. Most metals' empty p shells aren't projected on, so their neighbours' counts and shares take in part of that weight.", "The remaining notes are on the crystal's structure and ground state.", "The magnetic order is undecided, since the lowest states are too close to rank with confidence."]}, "run_times": {"this_property": ["Our DFT code, r²SCAN+U single point with density of states (70 atoms, 48 k-points, 288-point k-mesh for the density of states, spin-polarised): 35 min on 16 vCPUs (AMD EPYC)."]}}